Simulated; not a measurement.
{"material": "PbTiO₃/PbHfO₃ on PrScO₃(001)", "family": "junctions of perovskite oxides", "design": {"substrate": "PrScO3", "face": "001", "first": "PbTiO3", "second": "PbHfO3"}, "junction": "PbTiO₃/PbHfO₃ on PrScO₃(001)", "structure": "perovskite", "substrate": "PrScO₃", "face": "(001)", "method": {"program": "dft", "version": "0.2.0 for most permittivities and relaxations of superlattices", "settings": "PAW at 520 eV. Each layer is relaxed in r²SCAN as a strained bulk crystal. Its band edges are those of a dielectric-dependent hybrid, which is PBE0 with its share of exact exchange set once to the inverse of the layer's electronic permittivity in r²SCAN. r²SCAN adds the shifts from a finer k-mesh and from spin–orbit coupling. The potentials at the atoms of an r²SCAN superlattice line up the two layers, whose middles are held while the interfaces relax, and the barriers are the mean of its two interfaces'."}, "check_against_measurements": {"summary": "The barrier for holes was compared with five measured junctions (Schafranek et al., 2011; Treske et al., 2015; Baniecki et al., 2017; Kim et al., 2019; Hoffmann et al., 2026), which are too few for a verdict. Two of the five are photoemission values that their authors think 0.3 and 0.4 eV too small, and two more junctions were left out since laboratories disagree. Its mean error was 0.58 eV in a value, more than the measured values' mean size of 0.34 eV, and 0.43 eV in a change between two junctions, which beats predicting no change (0.73 eV) only through one of the five. Two barriers calculated as 1.1 eV were measured as 0.16 and 0.30 eV, and one calculated as −0.54 eV as 0.15 eV. HSE06, which hadn't been chosen beforehand, did better on the same five, with 0.37 eV in a value and 0.16 eV in a change. The barrier for electrons did worse than predicting no change, with a mean error of 1.2 eV on six junctions, whose values were derived from valence offsets and gaps, or from tunnelling fits that their authors call underestimates (Kim et al., 2017 and 2019; Cho et al., 2021). Alloys and the gaps are unchecked.", "properties": {"barrier for holes": {"bar": "missed, with too few cases, an error in a change of 0.43 eV, against a bar of 0.35 and 0.73 for predicting no change, and an error in a value of 0.58 eV, against a bar of 0.17", "least_change_taken_as_resolved": "0.75 eV"}}, "failed": {"barrier for electrons": "an error in a change of 0.83 eV, against a bar of 0.13 and 0.27 for predicting no change"}}, "warnings": "An alloy is one small ordered cell, the interfaces are undoped, and the atoms don't vibrate. Whether a layer could be grown, or would relax its strain, separate or take another structure, is untested. Each bulk layer keeps a centre of inversion, so a ferroelectric is calculated unpolarised. The superlattice's free planes can polarise. In five junctions with a titanate, barring their moves in the plane changed the r²SCAN line-up by up to 0.05 eV. Relaxed in the DFT code's r²SCAN, eleven alloys' lattice constants lay from 0.1% below to 0.8% above the interpolated ones, so an alloy's strains can be out by that much. Two B cations in equal amounts are in rock-salt order, whose gap may be far from a random alloy's. The layers share an AO plane at one interface and a BO₂ plane at the other, and the barriers are the mean of the two. Those planes leave no charge even where the cations' valences differ, so any electron gas is left out.", "definitions": "The barrier for electrons is the second layer's conduction edge less the first's, and that for holes is the first's valence edge less the second's. Of the four methods, the last is the result, and the only one that the check against measurements speaks of. The substrate only sets the lattice in the plane. Strain is positive under tension, against a lattice that in an alloy is interpolated linearly between calculated ones.", "barriers_from_the_first_layer_into_the_second_eV": {"r²SCAN": {"electrons": 1.311, "holes": 0.07}, "HSE06": {"electrons": 1.013, "holes": 0.104}, "dielectric-dependent hybrid": {"electrons": 1.197, "holes": 0.262}, "that hybrid with spin–orbit coupling": {"electrons": 0.861, "holes": 0.26}}, "calculated_alignment": "straddling (type I)", "layers": [{"material": "PbTiO₃", "is_an_ordered_model_of_an_alloy": false, "strains_along_the_cell_vectors_in_the_plane_percent": [2.59, 2.59], "principal_strains_in_the_plane_percent": [2.59, 2.59], "strain_along_the_growth_percent": -2.06, "mean_bonds_A": {"Ti–O": 1.993}, "mean_B_O_B_angles_degrees": {"in the plane": 172.3, "across the plane": 170.1}, "electronic_permittivity_r2scan": 7.64, "share_of_exact_exchange": 0.131, "orbitals_of_the_edges_r2scan": {"valence": {"O 2p": 0.743, "Pb 6s": 0.255}, "conduction": {"O 2p": 0.006, "Ti 3d": 0.992}}, "gap_eV": {"r²SCAN": 1.693, "HSE06": 2.516, "dielectric-dependent hybrid": 2.33, "that hybrid with spin–orbit coupling": 2.304}, "structure_before_relaxing_A": {"symbols": ["O", "O", "O", "O", "O", "O", "O", "O", "O", "O", "O", "O", "Ti", "Ti", "Ti", "Ti", "Pb", "Pb", "Pb", "Pb"], "cell": [[5.708, 0.0, 0.0], [0.0, 5.708, 0.0], [0.0, 0.0, 7.749282]], "positions": [[1.2843, 1.5697, -0.193724], [4.1383, 1.2843, 0.193724], [1.5697, 4.4237, -0.193724], [4.4237, 4.1383, 0.193724], [0.285411, 0.0, 1.93732], [2.568589, 2.854, 1.93732], [1.2843, 1.5697, 4.068365], [4.1383, 1.2843, 3.680917], [1.5697, 4.4237, 4.068365], [4.4237, 4.1383, 3.680917], [-0.285411, 0.0, 5.811961], [3.139411, 2.854, 5.811961], [0.0, 0.0, 0.0], [2.854, 2.854, 0.0], [0.0, 0.0, 3.874641], [2.854, 2.854, 3.874641], [2.854, 0.0, 1.93732], [0.0, 2.854, 1.93732], [2.854, 0.0, 5.811961], [0.0, 2.854, 5.811961]]}, "structure_after_relaxing_A": {"symbols": ["O", "O", "O", "O", "O", "O", "O", "O", "O", "O", "O", "O", "Ti", "Ti", "Ti", "Ti", "Pb", "Pb", "Pb", "Pb"], "cell": [[5.708, 0.0, 0.0], [0.0, 5.708, 0.0], [0.0, 0.0, 7.706735]], "positions": [[1.42673, 1.427268, 7.57139], [4.28073, 1.426732, 0.135345], [1.42727, 4.281268, 7.57139], [4.28127, 4.280732, 0.135345], [0.167413, -7e-06, 1.926684], [2.686587, 2.853993, 1.926684], [1.42673, 1.427268, 3.988713], [4.28073, 1.426732, 3.718022], [1.42727, 4.281268, 3.988713], [4.28127, 4.280732, 3.718022], [5.540587, 7e-06, 5.780051], [3.021413, 2.854007, 5.780051], [0.0, 0.0, 0.0], [2.854, 2.854, 0.0], [0.0, 0.0, 3.853368], [2.854, 2.854, 3.853368], [2.895014, -2.8e-05, 1.926684], [-0.041014, 2.853972, 1.926684], [2.812986, 2.8e-05, 5.780051], [0.041014, 2.854028, 5.780051]]}}, {"material": "PbHfO₃", "is_an_ordered_model_of_an_alloy": false, "strains_along_the_cell_vectors_in_the_plane_percent": [-1.82, -1.82], "principal_strains_in_the_plane_percent": [-1.82, -1.82], "strain_along_the_growth_percent": 1.6, "mean_bonds_A": {"Hf–O": 2.079}, "mean_B_O_B_angles_degrees": {"in the plane": 156.3, "across the plane": 162.6}, "electronic_permittivity_r2scan": 5.79, "share_of_exact_exchange": 0.173, "orbitals_of_the_edges_r2scan": {"valence": {"O 2p": 0.755, "Pb 6s": 0.237}, "conduction": {"O 2s": 0.151, "O 2p": 0.083, "Hf 5s": 0.01, "Hf 6s": 0.006, "Hf 5d": 0.049, "Pb 6p": 0.699}}, "gap_eV": {"r²SCAN": 3.073, "HSE06": 3.633, "dielectric-dependent hybrid": 3.789, "that hybrid with spin–orbit coupling": 3.424}, "structure_before_relaxing_A": {"symbols": ["O", "O", "O", "O", "O", "O", "O", "O", "O", "O", "O", "O", "Hf", "Hf", "Hf", "Hf", "Pb", "Pb", "Pb", "Pb"], "cell": [[5.708, 0.0, 0.0], [0.0, 5.708, 0.0], [0.0, 0.0, 8.313274]], "positions": [[1.2843, 1.5697, -0.207838], [4.1383, 1.2843, 0.207838], [1.5697, 4.4237, -0.207838], [4.4237, 4.1383, 0.207838], [0.285392, 0.0, 2.078319], [2.568608, 2.854, 2.078319], [1.2843, 1.5697, 4.364475], [4.1383, 1.2843, 3.948799], [1.5697, 4.4237, 4.364475], [4.4237, 4.1383, 3.948799], [-0.285392, 0.0, 6.234956], [3.139392, 2.854, 6.234956], [0.0, 0.0, 0.0], [2.854, 2.854, 0.0], [0.0, 0.0, 4.156637], [2.854, 2.854, 4.156637], [2.854, 0.0, 2.078319], [0.0, 2.854, 2.078319], [2.854, 0.0, 6.234956], [0.0, 2.854, 6.234956]]}, "structure_after_relaxing_A": {"symbols": ["O", "O", "O", "O", "O", "O", "O", "O", "O", "O", "O", "O", "Hf", "Hf", "Hf", "Hf", "Pb", "Pb", "Pb", "Pb"], "cell": [[5.708, 0.0, 0.0], [0.0, 5.708, 0.0], [0.0, 0.0, 8.353467]], "positions": [[1.172421, 1.680335, 8.130644], [4.026421, 1.173665, 0.222823], [1.681579, 4.534335, 8.130644], [4.535579, 4.027665, 0.222823], [0.316611, 0.039615, 2.088367], [2.537389, 2.893615, 2.088367], [1.172421, 1.680335, 4.399557], [4.026421, 1.173665, 3.95391], [1.681579, 4.534335, 4.399557], [4.535579, 4.027665, 3.95391], [5.391389, -0.039615, 6.2651], [3.170611, 2.814385, 6.2651], [0.0, 0.0, -0.0], [2.854, 2.854, -0.0], [0.0, 0.0, 4.176734], [2.854, 2.854, 4.176734], [2.844418, -0.08499, 2.088367], [0.009582, 2.76901, 2.088367], [2.863582, 0.08499, 6.2651], [-0.009582, 2.93899, 6.2651]]}}], "superlattice": {"thicknesses_A": {"PbHfO₃": 23.0, "PbTiO₃": 25.0}, "atoms_held": [1, 3, 6, 8, 11, 14, 17, 20, 23, 26, 29, 31, 34, 36, 39, 42, 45, 48, 51, 53, 56, 59, 63, 66, 70, 73, 76, 79, 82, 85, 89, 92, 95, 98, 102, 105, 108, 111, 115, 118], "structure_before_relaxing_A": {"symbols": ["O", "O", "O", "O", "O", "O", "O", "O", "O", "O", "O", "O", "O", "O", "O", "O", "O", "O", "O", "O", "O", "O", "O", "O", "O", "O", "O", "O", "O", "O", "O", "O", "O", "Hf", "Hf", "Hf", "Hf", "Hf", "Hf", "Hf", "Hf", "Hf", "Hf", "Hf", "Pb", "Pb", "Pb", "Pb", "Pb", "Pb", "Pb", "Pb", "Pb", "Pb", "Pb", "O", "O", "O", "O", "O", "O", "O", "O", "O", "O", "O", "O", "O", "O", "O", "O", "O", "O", "O", "O", "O", "O", "O", "O", "O", "O", "O", "O", "O", "O", "O", "O", "O", "O", "O", "O", "O", "O", "O", "Ti", "Ti", "Ti", "Ti", "Ti", "Ti", "Ti", "Ti", "Ti", "Ti", "Ti", "Ti", "Ti", "Pb", "Pb", "Pb", "Pb", "Pb", "Pb", "Pb", "Pb", "Pb", "Pb", "Pb", "Pb", "Pb"], "cell": [[5.708, 0.0, 0.0], [0.0, 5.708, 0.0], [0.0, 0.0, 48.018923]], "positions": [[1.172421, 1.680335, 47.7961], [1.172421, 1.680335, 8.130644], [1.172421, 1.680335, 16.484111], [4.026421, 1.173665, 8.57629], [4.026421, 1.173665, 16.929757], [1.681579, 4.534335, 47.7961], [1.681579, 4.534335, 8.130644], [1.681579, 4.534335, 16.484111], [4.535579, 4.027665, 8.57629], [4.535579, 4.027665, 16.929757], [0.316611, 0.039615, 2.088367], [0.316611, 0.039615, 10.441834], [0.316611, 0.039615, 18.795301], [2.537389, 2.893615, 2.088367], [2.537389, 2.893615, 10.441834], [2.537389, 2.893615, 18.795301], [1.172421, 1.680335, 4.399557], [1.172421, 1.680335, 12.753024], [1.172421, 1.680335, 21.106491], [4.026421, 1.173665, 3.95391], [4.026421, 1.173665, 12.307377], [4.026421, 1.173665, 20.660844], [1.681579, 4.534335, 4.399557], [1.681579, 4.534335, 12.753024], [1.681579, 4.534335, 21.106491], [4.535579, 4.027665, 3.95391], [4.535579, 4.027665, 12.307377], [4.535579, 4.027665, 20.660844], [5.391389, 5.668385, 6.2651], [5.391389, 5.668385, 14.618567], [3.170611, 2.814385, 6.2651], [3.170611, 2.814385, 14.618567], [3.170611, 2.814385, 22.972034], [0.0, 0.0, -0.0], [0.0, 0.0, 8.353467], [0.0, 0.0, 16.706934], [2.854, 2.854, 8.353467], [2.854, 2.854, 16.706934], [0.0, 0.0, 4.176734], [0.0, 0.0, 12.530201], [0.0, 0.0, 20.883668], [2.854, 2.854, 4.176734], [2.854, 2.854, 12.530201], [2.854, 2.854, 20.883668], [2.844418, 5.62301, 2.088367], [2.844418, 5.62301, 10.441834], [2.844418, 5.62301, 18.795301], [0.009582, 2.76901, 2.088367], [0.009582, 2.76901, 10.441834], [0.009582, 2.76901, 18.795301], [2.863582, 0.08499, 6.2651], [2.863582, 0.08499, 14.618567], [5.698418, 2.93899, 6.2651], [5.698418, 2.93899, 14.618567], [5.698418, 2.93899, 22.972034], [1.42673, 1.427268, 24.763373], [1.42673, 1.427268, 32.470108], [1.42673, 1.427268, 40.176843], [4.28073, 1.426732, 25.034063], [4.28073, 1.426732, 32.740798], [4.28073, 1.426732, 40.447533], [4.28073, 1.426732, 0.135345], [1.42727, 4.281268, 24.763373], [1.42727, 4.281268, 32.470108], [1.42727, 4.281268, 40.176843], [4.28127, 4.280732, 25.034063], [4.28127, 4.280732, 32.740798], [4.28127, 4.280732, 40.447533], [4.28127, 4.280732, 0.135345], [0.167413, 5.707993, 26.825402], [0.167413, 5.707993, 34.532137], [0.167413, 5.707993, 42.238872], [2.686587, 2.853993, 26.825402], [2.686587, 2.853993, 34.532137], [2.686587, 2.853993, 42.238872], [1.42673, 1.427268, 28.887431], [1.42673, 1.427268, 36.594166], [1.42673, 1.427268, 44.300901], [4.28073, 1.426732, 28.61674], [4.28073, 1.426732, 36.323475], [4.28073, 1.426732, 44.03021], [1.42727, 4.281268, 28.887431], [1.42727, 4.281268, 36.594166], [1.42727, 4.281268, 44.300901], [4.28127, 4.280732, 28.61674], [4.28127, 4.280732, 36.323475], [4.28127, 4.280732, 44.03021], [5.540587, 7e-06, 22.972034], [5.540587, 7e-06, 30.678769], [5.540587, 7e-06, 38.385504], [5.540587, 7e-06, 46.092239], [3.021413, 2.854007, 30.678769], [3.021413, 2.854007, 38.385504], [3.021413, 2.854007, 46.092239], [0.0, 0.0, 24.898718], [0.0, 0.0, 32.605453], [0.0, 0.0, 40.312188], [2.854, 2.854, 24.898718], [2.854, 2.854, 32.605453], [2.854, 2.854, 40.312188], [2.854, 2.854, -0.0], [0.0, 0.0, 28.752086], [0.0, 0.0, 36.458821], [0.0, 0.0, 44.165556], [2.854, 2.854, 28.752086], [2.854, 2.854, 36.458821], [2.854, 2.854, 44.165556], [2.895014, 5.707972, 26.825402], [2.895014, 5.707972, 34.532137], [2.895014, 5.707972, 42.238872], [5.666986, 2.853972, 26.825402], [5.666986, 2.853972, 34.532137], [5.666986, 2.853972, 42.238872], [2.812986, 2.8e-05, 22.972034], [2.812986, 2.8e-05, 30.678769], [2.812986, 2.8e-05, 38.385504], [2.812986, 2.8e-05, 46.092239], [0.041014, 2.854028, 30.678769], [0.041014, 2.854028, 38.385504], [0.041014, 2.854028, 46.092239]]}, "structure_after_relaxing_A": {"symbols": ["O", "O", "O", "O", "O", "O", "O", "O", "O", "O", "O", "O", "O", "O", "O", "O", "O", "O", "O", "O", "O", "O", "O", "O", "O", "O", "O", "O", "O", "O", "O", "O", "O", "Hf", "Hf", "Hf", "Hf", "Hf", "Hf", "Hf", "Hf", "Hf", "Hf", "Hf", "Pb", "Pb", "Pb", "Pb", "Pb", "Pb", "Pb", "Pb", "Pb", "Pb", "Pb", "O", "O", "O", "O", "O", "O", "O", "O", "O", "O", "O", "O", "O", "O", "O", "O", "O", "O", "O", "O", "O", "O", "O", "O", "O", "O", "O", "O", "O", "O", "O", "O", "O", "O", "O", "O", "O", "O", "O", "Ti", "Ti", "Ti", "Ti", "Ti", "Ti", "Ti", "Ti", "Ti", "Ti", "Ti", "Ti", "Ti", "Pb", "Pb", "Pb", "Pb", "Pb", "Pb", "Pb", "Pb", "Pb", "Pb", "Pb", "Pb", "Pb"], "cell": [[5.708, 0.0, 0.0], [0.0, 5.708, 0.0], [0.0, 0.0, 48.018923]], "positions": [[1.386589, 1.569124, 47.991753], [1.172421, 1.680335, 8.130644], [1.168036, 1.68355, 16.498399], [4.026421, 1.173665, 8.57629], [4.027636, 1.178631, 16.903801], [1.530672, 4.342205, 47.994529], [1.681579, 4.534335, 8.130644], [1.688304, 4.545906, 16.492876], [4.535579, 4.027665, 8.57629], [4.541222, 4.020341, 16.897907], [0.259726, 0.11382, 2.138951], [0.316611, 0.039615, 10.441834], [0.285037, 0.024745, 18.783407], [2.601469, 2.932071, 2.079903], [2.537389, 2.893615, 10.441834], [2.572529, 2.931002, 18.781856], [1.142151, 1.713266, 4.370165], [1.172421, 1.680335, 12.753024], [1.147028, 1.693317, 21.003637], [4.014089, 1.160598, 4.009909], [4.026421, 1.173665, 12.307377], [4.033343, 1.180392, 20.707048], [1.704402, 4.555391, 4.353074], [1.681579, 4.534335, 12.753024], [1.725662, 4.575973, 20.969446], [4.540037, 4.021409, 3.975758], [4.535579, 4.027665, 12.307377], [4.560183, 3.990655, 20.756957], [5.409184, 5.669132, 6.27701], [5.391389, 5.668385, 14.618567], [3.148027, 2.83854, 6.264465], [3.170611, 2.814385, 14.618567], [3.049594, 2.902194, 22.956812], [-0.016717, -0.07876, 0.101199], [0.0, 0.0, 8.353467], [-0.016228, -0.002281, 16.69383], [2.854, 2.854, 8.353467], [2.857438, 2.850039, 16.69395], [-0.013334, -0.008922, 4.20467], [0.0, 0.0, 12.530201], [-0.027662, -0.010737, 20.854827], [2.867165, 2.832606, 4.18133], [2.854, 2.854, 12.530201], [2.81417, 2.826093, 20.859128], [2.815423, 5.48259, 2.068432], [2.844418, 5.62301, 10.441834], [2.77818, 5.576687, 18.794723], [0.046799, 2.689704, 2.079644], [0.009582, 2.76901, 10.441834], [-0.001303, 2.750004, 18.80136], [2.862168, 0.053079, 6.257947], [2.863582, 0.08499, 14.618567], [5.699557, 2.91968, 6.266895], [5.698418, 2.93899, 14.618567], [5.500545, 2.898854, 22.989754], [1.507044, 1.445779, 24.832867], [1.42673, 1.427268, 32.470108], [1.432087, 1.521111, 40.20017], [4.36791, 1.448666, 24.922917], [4.28073, 1.426732, 32.740798], [4.274725, 1.486376, 40.411942], [4.213188, 1.475143, 0.237015], [1.545189, 4.302573, 24.846412], [1.42727, 4.281268, 32.470108], [1.420716, 4.375919, 40.199285], [4.381746, 4.295379, 24.947618], [4.28127, 4.280732, 32.740798], [4.287966, 4.341872, 40.410693], [4.243492, 4.246812, 0.234545], [0.189802, 5.727761, 26.819674], [0.167413, 5.707993, 34.532137], [0.131685, 5.840834, 42.242482], [2.942814, 2.86744, 26.82166], [2.686587, 2.853993, 34.532137], [2.725321, 2.990994, 42.24848], [1.513545, 1.438992, 28.827963], [1.42673, 1.427268, 36.594166], [1.422161, 1.535793, 44.256182], [4.369409, 1.44397, 28.697125], [4.28073, 1.426732, 36.323475], [4.293423, 1.520338, 44.078551], [1.528107, 4.290743, 28.809353], [1.42727, 4.281268, 36.594166], [1.428722, 4.381724, 44.274507], [4.375938, 4.285367, 28.69072], [4.28127, 4.280732, 36.323475], [4.276035, 4.367403, 44.096595], [5.755852, -0.046387, 22.960288], [5.688957, 0.005006, 30.676535], [5.540587, 7e-06, 38.385504], [5.580481, 0.156042, 46.067805], [3.058474, 2.866002, 30.680406], [3.021413, 2.854007, 38.385504], [2.986943, 2.961001, 46.124312], [-0.182597, 0.015035, 24.888367], [0.0, 0.0, 32.605453], [-0.026231, -0.162668, 40.305431], [2.690616, 2.83149, 24.876781], [2.854, 2.854, 32.605453], [2.88163, 2.690004, 40.316299], [2.844671, 2.74834, 0.11651], [-0.188366, 0.003217, 28.742636], [0.0, 0.0, 36.458821], [-0.018678, -0.177239, 44.162014], [2.692408, 2.840587, 28.759361], [2.854, 2.854, 36.458821], [2.871143, 2.666678, 44.197984], [2.560684, 5.655311, 26.831906], [2.895014, 5.707972, 34.532137], [2.818716, 5.396411, 42.243807], [5.396782, 2.852715, 26.828916], [5.666986, 2.853972, 34.532137], [5.747277, 2.552113, 42.237172], [2.595262, -0.067098, 22.994273], [2.612042, -0.020061, 30.700744], [2.812986, 2.8e-05, 38.385504], [2.825376, -0.331033, 46.113194], [-0.168799, 2.842254, 30.681706], [0.041014, 2.854028, 38.385504], [0.021424, 2.59267, 46.071957]]}}, "run_times": ["r²SCAN relaxation of a strained layer in the DFT code, 4 runs (20 atoms): 26 to 95 s each on 16 vCPUs (AMD EPYC, Intel Xeon).", "r²SCAN bands and permittivity of a strained layer in the DFT code, 2 runs (20 atoms): 70 to 160 s each on 16 vCPUs (AMD EPYC, Intel Xeon).", "r²SCAN, HSE06, dielectric-dependent hybrid and spin–orbit levels of a strained layer in the DFT code, 2 runs (20 atoms): 97 to 146 s each on 16 vCPUs (AMD EPYC).", "r²SCAN relaxation of the superlattice (120 atoms): 326 s on 16 vCPUs (AMD EPYC)."]}